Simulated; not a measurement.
{"formula": "Cu3AsS4", "space_group": "P-43m", "property": "Seebeck coefficient against doping and temperature", "of": {"carriers": "electrons"}, "method": {"name": "Boltzmann equation at a constant relaxation time, on r²SCAN's bands with spin–orbit coupling", "program": "The DFT code and BoltzTraP2 26.3.1", "known_error": "In our tests on six undoped semimetals at 300 K, it had the wrong sign in four, and missed the measured coefficients by 9 to 177 μV/K. In later tests with the DFT code on ScAs and WSi₂, whose bands overlap by over 1 eV, it had the right signs, and missed their small coefficients by up to 7 μV/K. Our only test on a doped crystal whose bands overlap by over 0.1 eV in r²SCAN was Cu₃SbSe₄, which is really a semiconductor, and there it missed measured coefficients by up to 340 μV/K."}, "notes": ["BoltzTraP2 interpolated the bands from 583 k-points that symmetry leaves distinct, and misses further points near the edges by about 2 meV.", "Each mass is that of one parabolic band with as many electrons and the same conductivity or Seebeck coefficient. Those are of the electrons alone, and count the undoped crystal's own among them.", "While one sign of carrier conducts, the coefficient depends on how the relaxation time changes with energy, and not on its length. The second set of values has scattering in proportion to the density of states, which in doped crystals missed measurements by more, nearly always falling short, and sometimes had the wrong sign. Among undoped semimetals it had the measured sign in CoSi, NbP, NbAs, TaAs and ScAs, but on r²SCAN's bands not in Fe₂VAl.", "Doping only moves the Fermi level in the static crystal's bands, which is crude at 10²¹ per cm³. Phonon drag and polarons are left out, and whether the crystal can be so doped or so heated isn't calculated.", "The remaining notes are on the crystal's structure and ground state.", "A real form can lie above another if it is made at high pressure or temperature. DFT can also misrank two forms, as r²SCAN puts rutile above anatase, and hcp Co above bcc.", "r²SCAN puts Cu's and Ag's filled d levels too high, so such a compound's gap is typically 0.6 to 1.1 eV too narrow, and can close."], "caution": "Some of these results are doubtful; see the notes after them.", "values": {"net_doping_per_cm3": [1e+18, 1e+19, 1e+20, 1e+21], "seebeck_coefficient_microvolt_per_K": {"300 K": [22, 22, 22, 18], "600 K": [38, 38, 37, 22], "900 K": [43, 43, 42, 22]}, "seebeck_coefficient_with_scattering_by_density_of_states_microvolt_per_K": {"300 K": [2, 2, 1, -24], "600 K": [-16, -16, -18, -33], "900 K": [-27, -27, -27, -27]}, "conductivity_over_relaxation_time_1e18_per_ohm_m_s": {"300 K": [91, 91, 89, 71], "600 K": [92, 91, 90, 75], "900 K": [94, 94, 92, 82]}, "undoped_seebeck_coefficient_microvolt_per_K": {"300 K": 22, "600 K": 38, "900 K": 43}, "undoped_seebeck_coefficient_with_scattering_by_density_of_states_microvolt_per_K": {"300 K": 2, "600 K": -16, "900 K": -27}, "undoped_conductivity_over_relaxation_time_1e18_per_ohm_m_s": {"300 K": 91, "600 K": 92, "900 K": 94}, "undoped_carriers_of_each_sign_per_cm3": {"300 K": 1.1e+21, "600 K": 1.2e+21, "900 K": 1.3e+21}, "fermi_level_above_the_conduction_band_bottom_eV": {"300 K": [0.41, 0.41, 0.41, 0.49], "600 K": [0.42, 0.42, 0.42, 0.5], "900 K": [0.43, 0.44, 0.44, 0.52]}, "conductivity_mass_in_electron_masses": {"300 K": [0.66, 0.67, 0.67, 0.72], "600 K": [0.68, 0.68, 0.69, 0.74], "900 K": [0.71, 0.71, 0.72, 0.77]}, "seebeck_mass_in_electron_masses": {"300 K": [0.49, 0.5, 0.5, 0.53], "600 K": [0.53, 0.53, 0.53, 0.6], "900 K": [0.6, 0.6, 0.61, 0.68]}, "overlap_of_these_bands_eV": 0.55}, "structure": {"cell": {"a": 5.259}, "sites": [["Cu", "3c", 0, 0.5, 0.5], ["As", "1a", 0, 0, 0], ["S", "4e", 0.2525, 0.2525, 0.2525]], "relaxed_in": "r²SCAN", "starting_structure": "a calculated one from the Materials Project"}, "ground_state": {"method": "r²SCAN", "program": "dft", "energy_above_hull_meV_per_atom": 37, "magnetic_order": "none"}, "notes_on_the_results": {"notes": ["The undoped crystal's own electrons and holes change the coefficient by 10 μV/K or more up to 10²¹ per cm³ at 300 K, up to 10²¹ at 600 K and up to 10²¹ at 900 K, and the second set's often at heavier doping and lower temperature too. Those values, of which some even have their sign reversed, hang on the overlap, and on giving electrons and holes the same relaxation time. r²SCAN can close a real gap. HSE06 gives these bands no gap.", "The bands have an overlap of 0.55 eV, against an overlap of 0.57 eV without spin–orbit coupling. A narrow gap or an overlap can change much with the method, and these results with it.", "Within 0.3 eV of their bottom, the conduction bands have minima at a point near k = (0.4, 0.4, 0.4) (8 valleys). Here k is in the reciprocal axes of the conventional cell. Valleys with a barrier of under 15 meV between them count as one.", "If the real crystal has a gap, even HSE06 may leave it too narrow or closed, since the structure was relaxed without one, which can move the bonds that set it.", "The undoped values hang on the overlap, and the coefficient above all on the assumption that electrons and holes have the same relaxation time. At 600 and 900 K the two sets disagree even in its sign, so the bands alone don't settle it.", "No doping that was calculated gives the coefficient the carriers' own sign, so they have no power factor.", "The remaining notes are on the crystal's structure and ground state.", "Another structure of this formula, one built by analogy with a form of Cu₃SbS₄, in space group I-42m, lies 14 meV per atom below the crystal."]}, "run_times": {"this_property": ["r²SCAN+SOC single point with band energies, 4 runs (8 atoms, 500 k-points): from 9 s (bands at 19 k-points) to 57 s (bands at 255 k-points) on 16 vCPUs (AMD EPYC), summing to 2.4 min.", "BoltzTraP2, band interpolation and Boltzmann transport (8 atoms, 14 bands, 583 irreducible k-points): 11 s on 4 vCPUs (AMD EPYC).", "BoltzTraP2, band interpolation and search for valleys (8 atoms, 14 bands, 583 irreducible k-points): 24 s on 4 vCPUs (Intel Xeon).", "Together these used 40 vCPU-minutes."]}}